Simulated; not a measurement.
{"series": "recombinative desorption, as the reaction changes (crystal: Si₀.₇₅Ge₀.₂₅; face: (001)-2×1; cover of the other sites: H; site: the two atoms of one dimer; site's atoms: Si and Ge; strain: that of growth on Si)", "what_changes": "the reaction", "about": "These values are gathered from the members' own records, and the series may have further members that aren't given here. A pair of members is compared in the methods that have both. The methods disagree on it if two put it in opposite orders, each by more than any stated margin, and it's otherwise too close to tell if one is within that margin. Signs are counted likewise. A percentage is null where the mean size is within the margin. Agreement between methods doesn't show that they're right.", "quantities": [{"quantity": "the largest rise on the whole way from the reactants to the products, any desorption included, in eV", "methods_and_checks": ["Plane-wave PAW DFT on slabs in the DFT code, with no zero-point terms. A learned potential proposed the structures, r²SCAN+rVV10 converged them, and any other method is a single point on those. This sort of step missed our check against measurements. Against 6 measured barriers to the desorption of H₂ from Si, Ge and diamond, and of HCl and HBr from Ge, with zero-point terms added and the lowest of our mechanisms for each, r²SCAN+rVV10 was off by 0.33 eV on average (15% of their mean size), and too high in 4. On the same structures the error was 0.34 eV (15%) in HSE06-D3(BJ), 0.43 eV (19%) in rev-vdW-DF2, 0.49 eV (21%) in RPBE. Of 8 differences over 0.3 eV between those cases, r²SCAN+rVV10 had the right sign in 8, and was off by 0.63 eV (39%) on average. Most of the references rest on desorption peaks with an assumed prefactor, and are uncertain by about 15%. The largest misses, on diamond, are each for one mechanism. RPBE has no dispersion term, so can put a state that dispersion binds, as it does a large adsorbed molecule, far too high. The methods' agreement is therefore also counted without it. A value “on a cluster” is a hybrid's on the slab, corrected to the named method on a cluster that is cut from it, and so isn't independent of that hybrid's."], "members": [{"member": "Cl* + H* → HCl(g), at the two atoms of one dimer (Si–Cl and Ge–H)", "note": "No saddle was found.", "r²SCAN+rVV10": 2.66, "CCSD(T) on a cluster": 2.66, "HSE06-D3(BJ)": 2.62, "rev-vdW-DF2": 2.32, "RPBE": 1.99, "ωB97M-V": 2.77}, {"member": "H* + H* → H₂(g), at the two atoms of one dimer (Si–H and Ge–H)", "note": "Its own record lists a doubt.", "r²SCAN+rVV10": 2.27, "CCSD(T) on a cluster": 2.53, "HSE06-D3(BJ)": 2.27, "rev-vdW-DF2": 2.05, "RPBE": 2.07, "ωB97M-V": 2.53}], "agreement": {"margin": 0.03, "all methods but CCSD(T) on a cluster and RPBE": {"on_each_member's_sign": {"agree": 2, "disagree": 0}, "on_each_pair's_order": {"agree": 1, "disagree": 0}}, "all methods": {"on_each_member's_sign": {"agree": 2, "disagree": 0}, "on_each_pair's_order": {"agree": 0, "disagree": 1}}, "HSE06-D3(BJ) against r²SCAN+rVV10": {"on_each_member's_sign": {"agree": 2, "disagree": 0}, "on_each_pair's_order": {"agree": 1, "disagree": 0}, "mean_difference": -0.02, "mean_absolute_difference_as_percent_of_the_mean_size": 0.8, "mean_absolute_difference_in_changes_between_members_as_percent_of_their_mean_size": 10.3}, "rev-vdW-DF2 against r²SCAN+rVV10": {"on_each_member's_sign": {"agree": 2, "disagree": 0}, "on_each_pair's_order": {"agree": 1, "disagree": 0}, "mean_difference": -0.28, "mean_absolute_difference_as_percent_of_the_mean_size": 11.4, "mean_absolute_difference_in_changes_between_members_as_percent_of_their_mean_size": 30.8}, "ωB97M-V against r²SCAN+rVV10": {"on_each_member's_sign": {"agree": 2, "disagree": 0}, "on_each_pair's_order": {"agree": 1, "disagree": 0}, "mean_difference": 0.185, "mean_absolute_difference_as_percent_of_the_mean_size": 7.5, "mean_absolute_difference_in_changes_between_members_as_percent_of_their_mean_size": 38.5}, "CCSD(T) on a cluster against r²SCAN+rVV10": {"on_each_member's_sign": {"agree": 2, "disagree": 0}, "on_each_pair's_order": {"agree": 1, "disagree": 0}, "mean_difference": 0.13, "mean_absolute_difference_as_percent_of_the_mean_size": 5.3, "mean_absolute_difference_in_changes_between_members_as_percent_of_their_mean_size": 66.7}, "RPBE against r²SCAN+rVV10": {"on_each_member's_sign": {"agree": 2, "disagree": 0}, "on_each_pair's_order": {"agree": 0, "disagree": 1}, "mean_difference": -0.435, "mean_absolute_difference_as_percent_of_the_mean_size": 17.6, "mean_absolute_difference_in_changes_between_members_as_percent_of_their_mean_size": 120.5}}}, {"quantity": "the reaction energy, in eV", "methods_and_checks": ["Plane-wave PAW DFT on slabs in the DFT code, with no zero-point terms. A learned potential proposed the structures, r²SCAN+rVV10 converged them, and any other method is a single point on those. This sort of step missed our check against measurements. Against 6 measured barriers to the desorption of H₂ from Si, Ge and diamond, and of HCl and HBr from Ge, with zero-point terms added and the lowest of our mechanisms for each, r²SCAN+rVV10 was off by 0.33 eV on average (15% of their mean size), and too high in 4. On the same structures the error was 0.34 eV (15%) in HSE06-D3(BJ), 0.43 eV (19%) in rev-vdW-DF2, 0.49 eV (21%) in RPBE. Of 8 differences over 0.3 eV between those cases, r²SCAN+rVV10 had the right sign in 8, and was off by 0.63 eV (39%) on average. Most of the references rest on desorption peaks with an assumed prefactor, and are uncertain by about 15%. The largest misses, on diamond, are each for one mechanism. RPBE has no dispersion term, so can put a state that dispersion binds, as it does a large adsorbed molecule, far too high. The methods' agreement is therefore also counted without it. A value “on a cluster” is a hybrid's on the slab, corrected to the named method on a cluster that is cut from it, and so isn't independent of that hybrid's."], "members": [{"member": "Cl* + H* → HCl(g), at the two atoms of one dimer (Si–Cl and Ge–H)", "r²SCAN+rVV10": 2.66, "CCSD(T) on a cluster": 2.66, "HSE06-D3(BJ)": 2.62, "rev-vdW-DF2": 2.32, "RPBE": 1.99, "ωB97M-V": 2.77}, {"member": "H* + H* → H₂(g), at the two atoms of one dimer (Si–H and Ge–H)", "note": "Its own record lists a doubt.", "r²SCAN+rVV10": 1.8, "CCSD(T) on a cluster": 1.88, "HSE06-D3(BJ)": 1.79, "rev-vdW-DF2": 1.46, "RPBE": 1.33, "ωB97M-V": 1.96}], "agreement": {"margin": 0.03, "all methods but CCSD(T) on a cluster and RPBE": {"on_each_member's_sign": {"agree": 2, "disagree": 0}, "on_each_pair's_order": {"agree": 1, "disagree": 0}}, "all methods": {"on_each_member's_sign": {"agree": 2, "disagree": 0}, "on_each_pair's_order": {"agree": 1, "disagree": 0}}, "HSE06-D3(BJ) against r²SCAN+rVV10": {"on_each_member's_sign": {"agree": 2, "disagree": 0}, "on_each_pair's_order": {"agree": 1, "disagree": 0}, "mean_difference": -0.025, "mean_absolute_difference_as_percent_of_the_mean_size": 1.1, "mean_absolute_difference_in_changes_between_members_as_percent_of_their_mean_size": 3.5}, "rev-vdW-DF2 against r²SCAN+rVV10": {"on_each_member's_sign": {"agree": 2, "disagree": 0}, "on_each_pair's_order": {"agree": 1, "disagree": 0}, "mean_difference": -0.34, "mean_absolute_difference_as_percent_of_the_mean_size": 15.2, "mean_absolute_difference_in_changes_between_members_as_percent_of_their_mean_size": 0.0}, "ωB97M-V against r²SCAN+rVV10": {"on_each_member's_sign": {"agree": 2, "disagree": 0}, "on_each_pair's_order": {"agree": 1, "disagree": 0}, "mean_difference": 0.135, "mean_absolute_difference_as_percent_of_the_mean_size": 6.1, "mean_absolute_difference_in_changes_between_members_as_percent_of_their_mean_size": 5.8}, "CCSD(T) on a cluster against r²SCAN+rVV10": {"on_each_member's_sign": {"agree": 2, "disagree": 0}, "on_each_pair's_order": {"agree": 1, "disagree": 0}, "mean_difference": 0.04, "mean_absolute_difference_as_percent_of_the_mean_size": 1.8, "mean_absolute_difference_in_changes_between_members_as_percent_of_their_mean_size": 9.3}, "RPBE against r²SCAN+rVV10": {"on_each_member's_sign": {"agree": 2, "disagree": 0}, "on_each_pair's_order": {"agree": 1, "disagree": 0}, "mean_difference": -0.57, "mean_absolute_difference_as_percent_of_the_mean_size": 25.6, "mean_absolute_difference_in_changes_between_members_as_percent_of_their_mean_size": 23.3}}}]}